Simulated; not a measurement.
{"formula": "Ba8Cr3N8", "space_group": "C2/m", "property": "magnetic ground state among collinear orders", "method": {"name": "r²SCAN", "program": "dft", "known_error": "On insulators without a U in our tests, it told rightly whether a magnet has a net moment or is an antiferromagnet in 124 of 135, missed measured ordered moments by 0.4 μB on average, and gave an order to 9 of 22 that really have none. Its competing phases and elements may have used any of our builds. Put on one zero, their energies agreed within 0.13 meV per atom in nine of ten, but about one magnetic run in fifty ended in another state."}, "notes": ["The moments are spins alone, and a site's is that within a sphere whose radius is about 0.4 of its atom's shortest bond.", "A label such as Cr1 counts that element's sites, in the structure's order.", "r²SCAN puts the magnetic metals Cr, Fe and Co too low in energy beside many of their compounds, so this crystal's energy above the hull may be too high."], "caution": "Some of these results are doubtful; see the notes after them.", "values": {"magnetic_order": "antiferromagnetic", "kind_of_order_is_decided_in_this_method": true, "net_moment_μB_per_formula_unit": 0.0, "site_moments_μB": {"Cr1": [1.46, -1.46], "N1": [0.14, -0.14]}, "list_of_orders": [{"order": "the ground state's order (spins opposed in all of the Cr1–Cr1 pairs at 5.63 Å, all at 8.02 Å and half at 10.46 Å)", "energy_meV_per_magnetic_atom": -9.3}, {"order": "spins opposed in all of the Cr1–Cr1 pairs at 5.63 Å, none at 8.02 Å and half at 10.46 Å", "energy_meV_per_magnetic_atom": -8.5}, {"order": "spins opposed in none of the Cr1–Cr1 pairs at 5.63 Å, all at 8.02 Å and none at 10.46 Å", "energy_meV_per_magnetic_atom": -3.8}, {"order": "spins opposed in none of the Cr1–Cr1 pairs at 5.63 Å, all at 8.02 Å and all at 10.46 Å", "energy_meV_per_magnetic_atom": -1.6}, {"order": "parallel spins on Cr1", "energy_meV_per_magnetic_atom": 0}]}, "structure": {"cell": {"a": 20.214, "b": 5.61, "c": 8, "beta": 106.86}, "sites": [["Ba", "4i", 0.0989, 0, 0.4446], ["Ba", "4i", 0.1675, 0, 0.9664], ["Ba", "4i", 0.2995, 0, 0.6988], ["Ba", "4i", 0.4687, 0, 0.2273], ["Cr", "2a", 0, 0, 0], ["Cr", "4i", 0.3132, 0, 0.2994], ["N", "4i", 0.023, 0, 0.8025], ["N", "4i", 0.233, 0, 0.3332], ["N", "4i", 0.3192, 0, 0.0918], ["N", "4i", 0.387, 0, 0.4745]], "relaxed_in": "r²SCAN", "starting_structure": "a guess, made by putting other elements into a known structure and scaling its cell"}, "ground_state": {"method": "r²SCAN", "program": "dft", "energy_above_hull_meV_per_atom": 83}, "notes_on_the_results": {"notes": ["By their coarse meshes of k-points, the list's energies can be several meV off.", "Spins are opposed in all of the Cr1–Cr1 pairs at 5.61 Å and in all at 8.00 Å. The spins form alternating (1 1 −1) layers, 4.6 Å apart.", "This is the lowest state found from 12 collinear starts. The list's distances and energies, per magnetic atom, are from rougher runs with fewer k-points, on the structure relaxed from parallel spins. With the two compared states relaxed and with the full k-points, this state lies 19.9 meV per magnetic atom below the state whose large Cr spins are parallel. The list leaves out further states, from +4.9 up. The atoms that count as magnetic here are 1/3 of the Cr.", "In its magnetic order, a distortion strains the crystal by up to 0.5% and shifts atoms by up to 0.03 Å, which is averaged out in the structure that is given.", "Calculated moments can open a gap as narrow as this crystal's in one that is really a metal, as r²SCAN's do in TaSe₂, though a real gap may also be wider."]}}